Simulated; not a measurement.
{"formula": "GaAsO4", "space_group": "C222_1", "property": "Raman spectrum", "method": {"name": "harmonic modes at Γ, from force constants, Born charges and Raman tensors by perturbation theory in r²SCAN, with Placzek's formula for a powder's areas at 532 nm and 300 K, off resonance", "program": "The DFT code, with our own scripts for the modes, their symmetries and their areas", "known_error": "In our tests on 40 insulators, half of 110 measured Raman lines were met within 1.4%, and nine in ten within 7%; the line of largest area was the one that is measured strongest in 8 of 10 crystals (whose spectra we took from memory), and no efficiency was set against a measured one."}, "notes": ["Strongest means of largest area. Widths aren't calculated, and a narrow line may stand taller.", "Only a few kinds of bond are examined in naming a mode's motion, so it may also stretch others.", "Stability away from Γ wasn't calculated.", "The remaining notes are on the crystal's structure and ground state.", "A real form can lie above another if it is made at high pressure or temperature. DFT can also misrank two forms, as r²SCAN puts rutile above anatase, and hcp Co above bcc.", "The gap in r²SCAN is typically 20 to 30% too narrow, by our tests."], "caution": "The crystal's structure or ground state is in some doubt; see the notes after the results.", "structure": {"cell": {"a": 7.045, "b": 7.067, "c": 7.144}, "sites": [["Ga", "4a", 0.1755, 0, 0], ["As", "4b", 0, 0.3291, 0.25], ["O", "8c", 0.0215, 0.2025, 0.0515], ["O", "8c", 0.1922, 0.4671, 0.282]], "relaxed_in": "r²SCAN", "starting_structure": "a calculated one from the Materials Project"}, "values": {"lines_allowed_by_symmetry": 33, "strongest_line_cm-1": 423, "strongest_line_percent_of_area": 46, "strongest_line_efficiency_1e-9_per_cm_per_sr": 170, "total_efficiency_1e-9_per_cm_per_sr": 380, "lines": [{"frequency_cm-1": 67, "symmetry": "B1", "area_percent_of_strongest": 7, "kinetic_energy_and_motion": "O 52%, Ga 26%, As 22%"}, {"frequency_cm-1": 100, "symmetry": "B1", "area_percent_of_strongest": 3, "kinetic_energy_and_motion": "O 72%"}, {"frequency_cm-1": 125, "symmetry": "B3", "area_percent_of_strongest": "<1", "kinetic_energy_and_motion": "O 56%, As 40%"}, {"frequency_cm-1": 126, "symmetry": "A", "area_percent_of_strongest": 18, "kinetic_energy_and_motion": "As 41%, Ga 38%, O 21%"}, {"frequency_cm-1": 144, "symmetry": "B2", "area_percent_of_strongest": "<1", "kinetic_energy_and_motion": "O 50%, Ga 49%"}, {"frequency_cm-1": 153, "symmetry": "B3", "area_percent_of_strongest": 2, "kinetic_energy_and_motion": "O 99%"}, {"frequency_cm-1": 176, "symmetry": "B1", "area_percent_of_strongest": "<1", "kinetic_energy_and_motion": "O 59%, Ga 27%"}, {"frequency_cm-1": 207, "symmetry": "A", "area_percent_of_strongest": 4, "kinetic_energy_and_motion": "O 63%, Ga 31%"}, {"frequency_cm-1": 231, "symmetry": "B2", "area_percent_of_strongest": "<1", "kinetic_energy_and_motion": "O 56%, Ga 42%"}, {"frequency_cm-1": 245, "symmetry": "B1", "area_percent_of_strongest": "<1", "kinetic_energy_and_motion": "Ga 41%, O 30%, As 29%"}, {"frequency_cm-1": 249, "symmetry": "B2", "area_percent_of_strongest": 2, "kinetic_energy_and_motion": "O 92%"}, {"frequency_cm-1": 258, "symmetry": "A", "area_percent_of_strongest": 3, "kinetic_energy_and_motion": "O 96%"}, {"frequency_cm-1": 265, "symmetry": "B3", "area_percent_of_strongest": "<1", "kinetic_energy_and_motion": "O 43%, Ga 32%, As 24%"}, {"frequency_cm-1": 298, "symmetry": "B3", "area_percent_of_strongest": "<1", "kinetic_energy_and_motion": "O 50%, As 31%, Ga 19%"}, {"frequency_cm-1": 317, "symmetry": "A", "area_percent_of_strongest": 16, "kinetic_energy_and_motion": "O 60%, As 27%"}, {"frequency_cm-1": 323, "symmetry": "B1", "area_percent_of_strongest": 2, "kinetic_energy_and_motion": "O 56%, As 22%, Ga 22%"}, {"frequency_cm-1": 328, "symmetry": "B2", "area_percent_of_strongest": "<1", "kinetic_energy_and_motion": "As 39%, O 38%, Ga 23%"}, {"frequency_cm-1": 423, "symmetry": "A", "area_percent_of_strongest": 100, "kinetic_energy_and_motion": "O 96%"}, {"frequency_cm-1": 449, "symmetry": "B2", "area_percent_of_strongest": "<1", "kinetic_energy_and_motion": "O 78%, Ga 22%"}, {"frequency_cm-1": 465, "symmetry": "B3", "area_percent_of_strongest": "<1", "kinetic_energy_and_motion": "O 74%, As 26%"}, {"frequency_cm-1": 516, "symmetry": "B1", "area_percent_of_strongest": 5, "kinetic_energy_and_motion": "O 57%, Ga 22%, As 21%"}, {"frequency_cm-1": 534, "symmetry": "A", "area_percent_of_strongest": 4, "kinetic_energy_and_motion": "O 77%"}, {"frequency_cm-1": 543, "symmetry": "B1", "area_percent_of_strongest": "<1", "kinetic_energy_and_motion": "O 70%, As 17%"}, {"frequency_cm-1": 553, "symmetry": "B2", "area_percent_of_strongest": "<1", "kinetic_energy_and_motion": "O 73%, Ga 17%"}, {"frequency_cm-1": 578, "symmetry": "B3", "area_percent_of_strongest": "<1", "kinetic_energy_and_motion": "O 76%"}, {"frequency_cm-1": 848, "symmetry": "A", "area_percent_of_strongest": 5, "kinetic_energy_and_motion": "O 86%; stretches As–O"}, {"frequency_cm-1": 853, "symmetry": "B3", "area_percent_of_strongest": 2, "kinetic_energy_and_motion": "O 86%; stretches As–O"}, {"frequency_cm-1": 855, "symmetry": "B2", "area_percent_of_strongest": 2, "kinetic_energy_and_motion": "O 86%; stretches As–O"}, {"frequency_cm-1": 855, "symmetry": "B1", "area_percent_of_strongest": 4, "kinetic_energy_and_motion": "O 86%; stretches As–O"}, {"frequency_cm-1": 872, "symmetry": "B1", "area_percent_of_strongest": 2, "kinetic_energy_and_motion": "O 86%; stretches As–O"}, {"frequency_cm-1": 918, "symmetry": "B2", "area_percent_of_strongest": "<1", "kinetic_energy_and_motion": "O 96%; stretches As–O"}, {"frequency_cm-1": 924, "symmetry": "A", "area_percent_of_strongest": 32, "kinetic_energy_and_motion": "O 100%; stretches As–O"}, {"frequency_cm-1": 955, "symmetry": "B3", "area_percent_of_strongest": 2, "kinetic_energy_and_motion": "O 85%; stretches As–O"}], "optical_modes_by_where_symmetry_allows_them": {"Raman": "8A", "Raman and infrared": "9B1 + 8B2 + 8B3"}, "mean_electronic_permittivity": 2.75}, "ground_state": {"method": "r²SCAN", "program": "dft", "energy_above_hull_meV_per_atom": 13, "magnetic_order": "none"}, "notes_on_the_results": {"notes": ["In the vibration at 423 cm⁻¹, with the largest move of an atom taken as 0.1 Å, the first-order changes of length include +0.02 Å for As–O (1.68 Å long) and +0.03 to +0.06 Å for Ga–O (1.83 Å long).", "For the three strongest lines, the sites with at least 15% of the kinetic energy are: O1 (74%) and O2 (22%) in the A line at 423 cm⁻¹; O1 (55%) and O2 (45%) in the A line at 924 cm⁻¹; As (41%) and Ga (38%) in the A line at 126 cm⁻¹. An element's sites are numbered in the structure's order.", "Polar modes are given at their transverse frequencies, with only the Raman area that is scattered within about 15 cm⁻¹ of those. Their longitudinal and oblique waves scatter at other frequencies, up to 967 cm⁻¹, and are left out of the lines, the total and the shares.", "The remaining notes are on the crystal's structure and ground state.", "The crystal lies 13 meV per atom above another structure of this formula, a measured one (COD 1518033) in space group P3_121."]}, "run_times": {"this_property": ["r²SCAN DFPT Γ-point phonons, permittivity and Born charges with their ground state (12 atoms, 72 k-points, further k-points of its own for the field's response): 74 s on 16 vCPUs (Intel Xeon).", "r²SCAN DFPT Raman tensors and χ⁽²⁾ with their ground state (12 atoms, 48 k-points, further k-points of its own for the field's response): 37 s on 16 vCPUs (Intel Xeon).", "Together these used 30 vCPU-minutes."]}}